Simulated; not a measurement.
{"formula": "Zr3GaO", "space_group": "Cmcm", "property": "optical response and colour of a metal", "method": {"name": "r²SCAN", "program": "dft", "known_error": "In our tests on 21 metals, its reflectance near 633 nm missed the measured one by 4 percentage points in the median, but by 19 to 28 in copper, TiN and AuAl₂, and in an earlier test by 38 in VN."}, "notes": ["The spectrum is that of independent particles, without local fields or spin–orbit coupling. The free electrons' damping isn't calculated, but taken as 0.1 eV. The transitions between bands are smeared by 0.1 eV, and their lifetimes, which would smooth peaks and dips, are left out.", "A reflectance is a flat surface's at normal incidence, and the colour is that of its mirror reflection in daylight. They and ε are means over polarisations. The film is free-standing and has that mean ε, and the sunlight is AM1.5G. The sphere is far smaller than the wavelength, and a value for a range is a mean over photon energy.", "The lowest plasmon is taken as the first energy at which ε₁ rises through zero with an ε₂ under 2, or under 5 if that zero is sharp. The strongest peak of energy loss can lie far higher. Over 8 eV ε₁ often grazes zero, so the plasmon can be many eV wide, and another zero could have counted. Its energy hasn't been tested against measurement."], "structure": {"cell": {"a": 3.482, "b": 11.176, "c": 8.711}, "sites": [["Zr", "4c", 0, 0.0546, 0.25], ["Zr", "8f", 0, 0.368, 0.0502], ["Ga", "4c", 0, 0.7471, 0.25], ["O", "4a", 0, 0, 0]], "relaxed_in": "r²SCAN", "starting_structure": "a calculated one from the Alexandria database"}, "values": {"unscreened_plasma_energy_of_free_electrons_eV": 3.39, "least_unscreened_plasma_energy_over_polarisations_eV": 1.85, "polarisation_of_plasmon_and_onset": "along a", "lowest_plasmon_eV": 16.51, "interband_onset_eV": null, "reflectance_percent": {"450 nm": 48, "550 nm": 50, "633 nm": 47, "650 nm": 47}, "permittivity_at_633_nm": {"ε1": 5.0, "ε2": 17}, "interband_ε2": {"0.5 eV": 57, "0.75 eV": 36, "1 eV": 29, "1.25 eV": 22, "1.5 eV": 18, "2 eV": 17, "3 eV": 13, "5 eV": 7.5}, "colour_CIELAB": {"L*": 76, "a*": -2, "b*": 1, "C*": 2}, "sunlight_absorbed_by_an_opaque_piece_percent": 46, "daylight_through_a_10_nm_film_percent": 25, "width_of_hyperbolic_range_eV": 0.0, "absorption_of_a_small_sphere_in_water_um2_per_um3": {"400 to 700 nm": 15, "700 to 1350 nm": 6.8}, "mean_interband_ε2_from_800_to_2500_nm": 30}, "ground_state": {"method": "r²SCAN", "program": "dft", "energy_above_hull_meV_per_atom": 0, "magnetic_order": "none"}, "notes_on_the_results": {"notes": ["The free electrons' plasma energy is 3.39 eV (4.8 along a, 1.8 along b and 2.9 along c). The plasmon is given for light polarised along a, where the crystal conducts best. That polarisation's ε₁ first rises through zero at 1.62 eV, but with an ε₂ of 15 that is too damped to count as a plasmon. The lowest zero that is sharp, or has little loss, is the plasmon at 16.51 eV.", "For light polarised along a, the ε₂ of the transitions between bands is already over 1 at 0.3 eV, the lowest energy that is looked at, so no onset is given. A clear window, in which it stays under 1 just above the plasmon, is looked for only where the plasmon lies under 5 eV.", "At 633 nm, depending on the polarisation, it reflects 45% along a, 49% along b and 48% along c, a contrast of 5 points by the unrounded values.", "The absorption of a small sphere of it in water has no strong, clear peak between 0.5 and 5 eV, but rises to 61 μm² per μm³ by 5 eV. The sphere's plasmon needs ε₁ near −3.5 and a small ε₂.", "From 3.22 eV to 3.97 eV, ε₁ is negative for one polarisation and positive for another, and that is the widest of several such stretches. But to count as hyperbolic it has to be larger in size than ε₂ in both, and no such range is 0.05 eV wide. Within that stretch it comes nearest at 3.76 eV, where ε is −0.07 + 9.7i along a, −0.93 + 12i along b and 0.86 + 12i along c."]}, "run_times": {"this_property": ["r²SCAN single point with independent-particle optics (10 atoms, 432 k-points, 81 empty bands): 43 min on 4 vCPUs (AMD EPYC)."]}}